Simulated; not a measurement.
{"series": "Zn on B in cubic BN", "what_changes": "the dopant's concentration, and with it the shape of its ordered array", "about": "These values are gathered from the members' own records, and the series may have further members that aren't given here. A pair of members is compared in the methods that have both. The methods disagree on it if two put it in opposite orders, each by more than any stated margin, and it's otherwise too close to tell if one is within that margin. Signs are counted likewise. A percentage is null where the mean size is within the margin. Agreement between methods doesn't show that they're right.", "quantities": [{"quantity": "the lattice's mean linear strain over the dopants' density, in Å³", "methods_and_checks": ["r²SCAN in VASP 6.6.1 (our patched build): the stress of an ordered supercell, relaxed at the undoped lattice, over the host's stiffness. Against measured lattices, for 17 dopants in Si, Ge, diamond, GaAs, GaSb and two oxides, the median error in the strain over the dopants' density was 0.25 Å³, or 9%, with every sign right, which passed our check. In those oxides, Nb's in SrTiO₃ was 1% too large, and Sn's in In₂O₃ 37% too small. It has no layered host."], "members": [{"member": "1.56% of the B sites (1.3×10²¹ cm⁻³)", "note": "In HSE06, r²SCAN, TASK and LAK it has a moment. In HSE06, r²SCAN, TASK and LAK its carriers are neither clearly free nor clearly bound. In HSE06, r²SCAN, TASK and LAK a band edge isn't well defined.", "r²SCAN": 3.22}, {"member": "3.12% of the B sites (2.7×10²¹ cm⁻³)", "note": "In HSE06, r²SCAN, TASK and LAK it has a moment. In HSE06, r²SCAN, TASK and LAK its carriers are neither clearly free nor clearly bound. In HSE06, r²SCAN, TASK and LAK a band edge isn't well defined.", "r²SCAN": 3.21}, {"member": "6.25% of the B sites (5.3×10²¹ cm⁻³)", "note": "In HSE06, r²SCAN, TASK and LAK its carriers are neither clearly free nor clearly bound. In HSE06, r²SCAN, TASK and LAK a band edge isn't well defined.", "r²SCAN": 3.2}]}]}